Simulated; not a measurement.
{"formula": "Zn3BeTe4", "space_group": "P-43m", "property": "quasiparticle band gap", "method": {"name": "G₀W₀ from r²SCAN, without phonons or spin–orbit coupling, but for the values that name the coupling", "program": "dft", "known_error": "In our tests on 16 semiconductors with heavy atoms, none an oxide, G₀W₀ from r²SCAN missed the measured band gap by 0.2 eV on average without spin–orbit coupling, and by 0.13 with it."}, "notes": ["For the gap with spin–orbit coupling, each band edge is moved as the coupling moves it in r²SCAN.", "The DFT code gives the quasiparticle levels, and our own scripts extrapolate them in plane waves and k-points and interpolate them onto a denser mesh of k-points."], "structure": {"cell": {"a": 5.972}, "sites": [["Zn", "3c", 0, 0.5, 0.5], ["Be", "1a", 0, 0, 0], ["Te", "4e", 0.2393, 0.2393, 0.2393]], "relaxed_in": "r²SCAN+rVV10", "starting_structure": "a calculated one, made by putting other elements into a structure from the Materials Project or the Crystallography Open Database and relaxing it with the learned potential PET-OMat"}, "values": {"band_gap_eV": 3.16, "gap_type": "direct, or nearly so", "valence_top_at": "Γ", "conduction_bottom_at": "Γ", "least_direct_gap_eV": 3.16, "numerical_error_eV": 0.07, "quasiparticle_weight_at_valence_top": 0.79, "quasiparticle_weight_at_conduction_bottom": 0.8, "gap_between_the_same_states_in_r²SCAN_eV": 2.31, "gap_between_the_same_states_with_bare_exchange_eV": 8.2, "band_gap_with_spin_orbit_eV": 2.88, "least_direct_gap_with_spin_orbit_eV": 2.88}, "ground_state": {"method": "r²SCAN+rVV10", "program": "dft", "energy_above_hull_meV_per_atom": 12, "band_gap_eV": 2.29, "band_gap_with_spin_orbit_eV": 2.01, "magnetic_order": "none"}, "notes_on_the_results": {"notes": ["G₀W₀ starts from r²SCAN without rVV10, whose gap on this structure is 2.31 eV.", "Other k-points, in another valley or along a flat band, lie so near an edge in energy that whether the gap is direct is too close to tell. Taken at face value, the conduction band is about as high at R as at Γ.", "In r²SCAN+rVV10 the conduction-band bottom is at R, where G₀W₀'s band is too near its own bottom to tell which is lower.", "On 32 k-points, with the screening and the empty bands cut off at 100 eV, G₀W₀'s gap is an unconverged 3.06 eV. Extrapolating the mesh, from 16 and 32 points, changes that by +0.06 eV. Extrapolating the basis, by runs with harder PAW files and cutoffs of up to 260 eV on a coarser mesh, and by a remainder that is fitted to higher cutoffs in small cells, changes it by +0.04 eV. The numerical error is about ±0.07 eV, mostly from the basis."]}, "run_times": {"this_property": ["G₀W₀@r²SCAN quasiparticle energies with their ground state, 6 runs (8 atoms): from 10 s (2 k-points, 535 bands, 100 eV screening cutoff) to 59 s (2 k-points, 2,092 bands, 260 eV screening cutoff) on 4 vCPUs (AMD EPYC), summing to 2.9 min.", "r²SCAN single point, 2 runs (8 atoms): 6 s (54 k-points) and 8 s (256 k-points) on 4 vCPUs (AMD EPYC).", "r²SCAN single point with band energies, 2 runs (8 atoms, 54 k-points): 5 s (bands at 4 k-points) and 8 s (bands at 19 k-points) on 4 vCPUs (AMD EPYC).", "r²SCAN+SOC single point with band energies (8 atoms, 54 k-points, with a search for the band edges over many further k-points): 9 s on 16 vCPUs (AMD EPYC).", "Together these used 16 vCPU-minutes."]}}